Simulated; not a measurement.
{"formula": "Y2Ni4GeSi3", "space_group": "P-4m2", "property": "plasma frequency and Fermi velocity", "method": {"name": "r²SCAN", "program": "The DFT code and BoltzTraP2 26.3.1", "known_error": "In our tests on 28 metals, its plasma frequencies missed the measured ones by 13% in the median and were mostly too high, most of all in the magnets Fe and FeSn, at 1.7 and 2.6 times the measured."}, "notes": ["BoltzTraP2 interpolated the bands from 2256 irreducible k-points. The sums over the Fermi surface are at 300 K, without spin–orbit coupling. The plasma frequency is Drude's, unscreened. All electrons are taken to have one mean free path λ, which isn't calculated. Correlations that make electrons heavier are left out."], "structure": {"cell": {"a": 3.967, "c": 9.491}, "sites": [["Y", "2g", 0, 0.5, 0.2477], ["Ni", "1a", 0, 0, 0], ["Ni", "1b", 0.5, 0.5, 0], ["Ni", "2g", 0, 0.5, 0.63], ["Ge", "1c", 0.5, 0.5, 0.5], ["Si", "1d", 0, 0, 0.5], ["Si", "2g", 0, 0.5, 0.8732]], "relaxed_in": "r²SCAN", "starting_structure": "a calculated one from the Alexandria database"}, "values": {"plasma_frequency_eV": 4.92, "rms_fermi_velocity_1e5_m_per_s": 5.27, "resistivity_times_mean_free_path_1e-16_ohm_m2": 11.1, "lowest_plasma_frequency_eV": 3.92, "highest_plasma_frequency_eV": 5.35, "resistivity_times_mean_free_path_along_best_axis_1e-16_ohm_m2": 9.32, "resistivity_times_mean_free_path_along_worst_axis_1e-16_ohm_m2": 17.7}, "ground_state": {"method": "r²SCAN", "program": "dft", "energy_above_hull_meV_per_atom": 17, "magnetic_order": "none"}, "notes_on_the_results": {"notes": ["The plasma frequency is 5.35 eV in the ab plane and 3.92 along c, with a root mean square of 4.92. On their own k-mesh, these sums have 0.50 states per eV and atom at the Fermi level.", "The resistivity times λ is 9.32 × 10⁻¹⁶ Ω m² in the ab plane and 17.7 along c, with a harmonic mean of 11.1."]}, "run_times": {"this_property": ["r²SCAN single point with band energies (10 atoms, 294 k-points, bands at 60 k-points): 19 s on 4 vCPUs (AMD EPYC).", "r²SCAN single point with band energies, 9 runs (10 atoms, 294 k-points): from 9 s (bands at 140 k-points) to 28 s (bands at 1,128 k-points) on 16 vCPUs (AMD EPYC), summing to 2.9 min.", "BoltzTraP2, band interpolation and Boltzmann transport, 5 runs (10 atoms, 7 bands): from 5 s (60 irreducible k-points) to 43 s (2,256 irreducible k-points) on 4 vCPUs (AMD EPYC), summing to 69 s.", "Together these used 53 vCPU-minutes."]}}